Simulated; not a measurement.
{"formula": "Sc2Pt2SbAs", "space_group": "Pm", "property": "band gap under pressure", "method": {"name": "r²SCAN, from cells of slightly less and more volume with the shape and atoms relaxed, at 0 K", "program": "dft", "known_error": "In our tests of r²SCAN on nine mostly stiff crystals without moments, the gap's dE/d ln V was on average 1.0 eV from the measured one and its dE/dP 7 meV per GPa, though a soft crystal's error per GPa can be many times that."}, "notes": ["The remaining notes are on the crystal's structure and ground state.", "With spin–orbit coupling a gap in r²SCAN is usually too narrow, so it needn't be nearer the real one than the gap without."], "caution": "Some of these results are doubtful; see the notes after them.", "values": {"gap_slope_with_pressure_meV_per_GPa": 52.1, "gap_slope_with_log_volume_eV": -6.54, "least_direct_gap_slope_with_log_volume_eV": -6.54, "hydrostatic_bulk_modulus_GPa": 126}, "structure": {"cell": {"a": 10.818, "b": 4.419, "c": 10.82, "beta": 109.51}, "sites": [["Sc", "1a", 0, 0, 0], ["Sc", "1a", 0.2412, 0, 0.7442], ["Sc", "1a", 0.4882, 0, 0.4928], ["Sc", "1a", 0.7365, 0, 0.2499], ["Sc", "1b", 0.1224, 0.5, 0.3723], ["Sc", "1b", 0.3654, 0.5, 0.124], ["Sc", "1b", 0.611, 0.5, 0.8658], ["Sc", "1b", 0.8673, 0.5, 0.6249], ["Pt", "1a", 0.2439, 0, 0.4957], ["Pt", "1a", 0.489, 0, 0.2481], ["Pt", "1a", 0.7413, 0, 0.9964], ["Pt", "1a", 0.9957, 0, 0.7515], ["Pt", "1b", 0.121, 0.5, 0.1237], ["Pt", "1b", 0.3614, 0.5, 0.8678], ["Pt", "1b", 0.6121, 0.5, 0.616], ["Pt", "1b", 0.8632, 0.5, 0.3731], ["Sb", "1a", 0.4894, 0, 0.9955], ["Sb", "1a", 0.7409, 0, 0.7459], ["Sb", "1a", 0.9916, 0, 0.4973], ["Sb", "1b", 0.8664, 0.5, 0.1223], ["As", "1a", 0.2439, 0, 0.2479], ["As", "1b", 0.1186, 0.5, 0.873], ["As", "1b", 0.366, 0.5, 0.6195], ["As", "1b", 0.6145, 0.5, 0.372]], "relaxed_in": "r²SCAN", "starting_structure": "a calculated one from the Open Quantum Materials Database"}, "ground_state": {"method": "r²SCAN", "program": "dft", "energy_above_hull_meV_per_atom": 23, "band_gap_eV": 0.2, "band_gap_with_spin_orbit_eV": 0.0, "magnetic_order": "none"}, "notes_on_the_results": {"notes": ["With 1% less and more volume (steps of 0.01 in ln V), and the shape and atoms relaxed, the pressure changes by +1.28 and −1.23 GPa, which is a bulk modulus of 126 GPa. Each 1% of volume changes a by 0.34%, b by 0.33% and c by 0.33%, and the angles too.", "The r²SCAN gap changes by +66 meV when squeezed and by −65 meV when stretched, so dE/d ln V is −6.54 eV and dE/dP is 52.1 meV per GPa.", "The gap stays direct, so the least direct gap has nearly the same slope.", "Spin–orbit coupling closes the gap in r²SCAN, so these values, which leave it out, may be far off.", "The remaining notes are on the crystal's structure and ground state.", "Without spin–orbit coupling, a narrow gap in r²SCAN of a compound of Sb, Te, Hg or Tl can be too wide as well as too narrow."]}, "run_times": {"this_property": ["r²SCAN relaxation in a fixed cell, 7 runs (24 atoms, 84 k-points): from 30 s (1 step) to 97 s (4 steps) on 16 vCPUs, summing to 6.3 min.", "r²SCAN single point with band energies, 3 runs (24 atoms, 48 k-points, bands at 96 k-points): 34 to 89 s each on 16 vCPUs, summing to 3.3 min.", "Together these used 2.6 vCPU-hours."]}}